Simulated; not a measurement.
{"title": "Ni dissolved in β-W", "series": ["Guests in β-W, between the sites", "Guests in β-W, on the host's site", "Ni in elemental metals, between the sites", "Ni in elemental metals, on the host's site"], "method": "Plane-wave PAW DFT in our DFT code, in a neutral periodic cell of the ideal crystal, of fixed size, at 0 K, with no zero-point energy or spin–orbit coupling. The learned potential PET-OMat-S 1.0 proposed starting structures, and gives none of the values. r²SCAN relaxed them with quicker settings: a 2×2×2 k-mesh, a smearing of 0.2 eV, coarser grids, larger cores for a host's late metals, and plane waves that fade out around 390 eV. r²SCAN's energies are single points at those structures, on a 5×5×5 mesh (interpolated from a coarser one) with that cutoff at 510 eV and a search for lower electronic and magnetic states, and are extrapolated from a smearing of 0.1 eV to none. PBEsol, RPBE and optB86b-vdW gave single points on the coarse mesh, with spin only where r²SCAN has moments and with those structures stretched to each one's own lattice, and take r²SCAN's correction for the mesh.", "definitions": "A solution energy is that of putting one guest atom in the crystal, and is positive where that costs energy. The guest comes from face-centred cubic Ni, whose atoms' moments, in μB, are 0.7 in r²SCAN, 0.6 in PBEsol, 0.7 in RPBE and 0.6 in optB86b-vdW. A removed host atom joins the host. A relaxation volume is by how much the defect would swell a free crystal, from the cell's pressure. The strain energy is roughly what that swelling would take off the solution energy, and hasn't been taken off. A route's highest saddle includes the making of any vacancy, and so is its activation energy in equilibrium, along its easiest direction. Routes and sites that aren't listed aren't compared, and may be lower.", "known_errors": "These solution energies haven't been checked against measurements. Fast diffusers' activation energies in Ti and Zr were on average 24% off the measured ones. That misses our mark for the values. In metals, solutes' activation energies by vacancies were on average 6% off the measured ones, and their differences 74%. That misses our mark for the differences. In tests, a final mesh 1.6 times as dense moved 9 solution energies by 0.03 eV on average (0.9% of their size, and 0.06 eV at most). Cells of twice the size moved 15 solution energies by 0.05 eV on average (1.4% of their size, and 0.19 eV at most). VASP in our DFT code's place moved 9 solution energies by 0.01 eV on average (0.3% of their size, and 0.03 eV at most).", "host": {"name": "β-W", "structure": "A15 (the β phase)", "space_group": "Pm-3n (223)", "r²SCAN lattice constants, Å": [5.054, 5.054, 5.054], "r²SCAN bulk modulus, GPa": 314, "supercell": "128 sites, at least 14.29 Å from their images"}, "sites": {"on the W site": {"solution energy, eV": {"r²SCAN": 0.66, "PBEsol": 0.47, "RPBE": 0.54, "optB86b-vdW": 0.49}, "agreement": "r²SCAN, PBEsol, RPBE and optB86b-vdW put it from 0.47 to 0.66 eV, a spread of 29% of r²SCAN's value.", "in r²SCAN": {"guest's nearest atoms' distances, Å": {"W": [2.78, 2.78, 2.78, 2.78, 2.78, 2.78, 2.78, 2.78, 2.78, 2.78, 2.78, 2.79]}, "guest's Bader charge, e": -0.56, "guest's Bader volume, Å³": 12.9, "guest's moment, μB": 0.0, "relaxation volume, Å³": -6.0, "those distances in the perfect crystal, Å": {"W": [2.83, 2.83, 2.83, 2.83, 2.83, 2.83, 2.83, 2.83, 2.83, 2.83, 2.83, 2.83]}, "guest's distance from the site, Å": 0.0, "largest move of a host atom, Å": 0.05, "strain energy of the fixed cell, eV": 0.02, "atoms around the guest (x y z from it, Å)": "W -1.26 0.00 -2.48; W -2.48 -1.26 0.00; W -2.48 1.26 0.00; W 1.26 0.00 -2.48; W 2.48 -1.26 0.00; W 0.00 -2.48 -1.26; W 1.26 0.00 2.48; W 2.48 1.26 0.00; W 0.00 2.48 -1.26; W 0.00 -2.48 1.26; W -1.26 0.00 2.48; W 0.00 2.48 1.26", "each Wyckoff site's energy over the lowest, with the quicker settings, eV": [["2a", 0.0], ["6c", 0.85]]}}, "added, as an interstitial": {"solution energy, eV": {"r²SCAN": 4.86, "PBEsol": 4.68, "RPBE": 4.62, "optB86b-vdW": 4.57}, "agreement": "r²SCAN, PBEsol, RPBE and optB86b-vdW put it from 4.57 to 4.86 eV, a spread of 6% of r²SCAN's value.", "in r²SCAN": {"form": "The guest lies off the sites, 1.78 Å from the nearest.", "guest's nearest atoms' distances, Å": {"W": [2.2, 2.2, 2.21, 2.33, 2.33]}, "guest's Bader charge, e": -0.9, "guest's Bader volume, Å³": 11.6, "guest's moment, μB": 0.0, "relaxation volume, Å³": 14.9, "atoms around the guest (x y z from it, Å)": "W -0.01 1.55 -1.56; W 1.55 -0.01 1.56; W -1.56 -1.56 0.00; W 1.34 -1.35 -1.35; W -1.35 1.34 1.35; W 1.25 2.52 1.28; W 2.52 1.25 -1.28; W -2.53 1.27 -1.26; W -1.27 -1.29 -2.52; W 1.27 -2.53 1.26; W -1.28 -1.27 2.53", "strain energy of the fixed cell, eV": 0.11}}}, "compared": {"lowest of these sites": {"r²SCAN": "W site", "PBEsol": "W site", "RPBE": "W site", "optB86b-vdW": "W site"}, "each route's highest saddle over the guest on its lowest site, eV": {"as an interstitial": {"r²SCAN": 4.8, "PBEsol": 4.81, "RPBE": 4.66, "optB86b-vdW": 4.68}, "by vacancies": {"r²SCAN": 6.68, "PBEsol": 6.51, "RPBE": 6.15, "optB86b-vdW": 6.28}}, "lowest of these routes": {"r²SCAN": "as an interstitial", "PBEsol": "as an interstitial", "RPBE": "as an interstitial", "optB86b-vdW": "as an interstitial"}}, "run_times": ["r²SCAN relaxation of the perfect supercell, in our DFT code (128 atoms): 149 s on 16 vCPUs (AMD EPYC).", "r²SCAN single points at the full cutoff, on the fine mesh with a search for lower electronic states, and on the coarse mesh, in our DFT code, 4 runs (128 to 129 atoms): 748 to 2,335 s each on 32 vCPUs (Intel Xeon).", "single points in PBEsol, RPBE, optB86b-vdW, in our DFT code, 3 runs (128 to 129 atoms): 363 to 2,528 s each on 8 vCPUs (AMD EPYC, Intel Xeon).", "relaxations of a reference crystal or molecule in each functional, in our DFT code, 6 runs (1 to 8 atoms): 7 to 35 s each on 8 vCPUs (AMD EPYC).", "a search for single sites' forms with the learned potential PET-OMat-S 1.0, which only proposes structures (128 atoms): 126 s on 4 vCPUs (AMD EPYC).", "r²SCAN relaxations of one site, in our DFT code (128 atoms): 1,236 s on 8 vCPUs (Intel Xeon).", "a search for forms and paths with the learned potential PET-OMat-S 1.0, which only proposes structures (129 atoms): 690 s on 8 vCPUs (Intel Xeon).", "a stretch of the search for the lowest path, which is many r²SCAN relaxations and elastic bands, in our DFT code, 2 runs (129 atoms): 2,631 to 2,977 s each on 16 vCPUs (AMD EPYC).", "r²SCAN single points at the full cutoff, on the fine mesh with a search for lower electronic states, and on the coarse mesh, in our DFT code (129 atoms): 9,530 s on 16 vCPUs (Intel Xeon)."]}